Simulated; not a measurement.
{"formula": "BaMn2O3", "space_group": "Immm", "property": "Bader charges", "method": {"name": "r²SCAN+U (U = 1.7 eV on Mn), with Bader's analysis of the density", "program": "our DFT code", "known_error": "In our tests on over 100 crystals, our DFT code's and VASP's mean charges of an element differed by 0.01 e in the median, and by about 0.3 e at most, in perchlorates, where our DFT code's match a calculation with all the electrons."}, "notes": ["A Bader charge is not an oxidation state: in a salt it's usually smaller, and in an alloy it also counts how the atoms share the space.", "Our own script averages the atoms' charges, and gives any maximum of the density on a bond between two like atoms of a non-metal or metalloid to those atoms.", "The remaining notes are on the crystal's structure and ground state.", "In our tests on oxides of divalent Mn or Ni, the gap in r²SCAN with a U was mostly too narrow, by up to 1.8 eV.", "r²SCAN+U can choose the wrong magnetic order, or give one to a crystal that really has none."], "caution": "The crystal's structure or ground state is in some doubt; see the notes after the results.", "structure": {"cell": {"a": 3.546, "b": 4.381, "c": 10.973}, "sites": [["Ba", "2a", 0, 0, 0], ["Mn", "4i", 0, 0, 0.312], ["O", "2c", 0.5, 0.5, 0], ["O", "4j", 0.5, 0, 0.2043]], "relaxed_in": "r²SCAN+U (U = 1.7 eV on Mn)", "starting_structure": "a measured one from the Crystallography Open Database"}, "values": {"mean_charges_e": {"Ba": 1.51, "Mn": 1.43, "O": -1.46}, "mean_basin_volumes_Å3": {"Ba": 22.3, "Mn": 10.8, "O": 13.8}}, "ground_state": {"method": "r²SCAN+U", "program": "our DFT code", "energy_above_hull_meV_per_atom": 0, "magnetic_order": "antiferromagnetic"}, "notes_on_the_results": {"notes": ["The remaining notes are on the crystal's structure and ground state.", "In its magnetic order, a distortion strains the crystal by up to 0.4%, which is averaged out in the structure that is given."]}, "run_times": {"this_property": ["Our DFT code, r²SCAN+U single point with Bader charges (12 atoms, 288 k-points, spin-polarised): 28 s on 16 vCPUs (AMD EPYC)."]}}